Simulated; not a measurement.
{"formula": "InNb2F11", "space_group": "Ibam", "property": "spin–orbit splittings at the band edges", "method": {"name": "r²SCAN with spin–orbit coupling", "program": "dft", "known_error": "In our tests on 11 semiconductors with no atom heavier than tellurium, r²SCAN's split-off energies were typically 5% under the measured ones (in Carrier and Wei, arXiv:cond-mat/0403409), while its gaps are usually too narrow, and its spin splittings have had only one test against measurement (Sakano et al., arXiv:1205.3005)."}, "notes": ["The bands, and so the gap, were made self-consistent with spin–orbit coupling, with no atom moved.", "The crystal has an inversion, which with time reversal keeps every level twofold, so no band's spins are split.", "Coordinates of k are in the reciprocal axes of the conventional cell.", "The remaining notes are on the crystal's structure and ground state.", "The gap of a halide in r²SCAN is typically 25 to 35% too narrow, by our tests."], "values": {"r²SCAN_gap_without_the_coupling_eV": 2.59, "r²SCAN_gap_with_the_coupling_eV": 2.58, "valence_top_at": "zone-boundary point k = (0, 0, 1)", "conduction_bottom_at": "Γ", "valence_spin_splitting_meV": 0, "valence_spin_splitting_coefficient_α_eV_Å": 0, "conduction_spin_splitting_meV": 0, "conduction_spin_splitting_coefficient_α_eV_Å": 0}, "structure": {"cell": {"a": 7.96, "b": 10.23, "c": 12.446}, "sites": [["In", "4a", 0, 0, 0.25], ["Nb", "8j", 0.1107, 0.3153, 0], ["F", "4d", 0.5, 0, 0], ["F", "8j", 0.1316, 0.7094, 0], ["F", "16k", 0.1007, 0.1825, 0.1058], ["F", "16k", 0.2351, 0.4018, 0.1074]], "relaxed_in": "r²SCAN", "starting_structure": "a calculated one from the Alexandria database"}, "ground_state": {"method": "r²SCAN", "program": "dft", "energy_above_hull_meV_per_atom": 40, "magnetic_order": "none"}, "notes_on_the_results": {"notes": ["Without the coupling, neither edge is a threefold level that lies clear of the other bands, so no split-off energy is given."]}, "run_times": {"this_property": ["r²SCAN+SOC single point with band energies (28 atoms, 3×3×3 k-mesh, with a search for the band edges over many further k-points): 19 s on 16 vCPUs (AMD EPYC)."]}}